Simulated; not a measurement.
{"step": "N–H → bare N + H on a nearby anion", "site": "a dangling bond on N, backed by two Si and one Ga", "place": "1.4 Å into the amorphous Si₃N₄ from interface 1, the metal face, (0001), of Al₀.₂₅Ga₀.₇₅N under Si₃N₄", "stack": "Si₃N₄ on the polar faces of Al₀.₂₅Ga₀.₇₅N", "series": ["the step X–H → bare X + H on a nearby anion (X is the site's own atom), at the dangling bonds in a stack of Si₃N₄ on the polar faces of Al₀.₂₅Ga₀.₇₅N"], "model": "The clean cell has 292 atoms and is 11.5 × 11.5 Å in the plane. It repeats 12 Å of Al₀.₂₅Ga₀.₇₅N and 11 Å of amorphous Si₃N₄, with no vacuum. In the plane the Al₀.₂₅Ga₀.₇₅N has r²SCAN's lattice constant of GaN (a = 3.184 Å). About a quarter of each plane's cations are Al, at random, but its band edges are an ordered alloy's. The film is one small network of about 3.0 g/cm³, which stands in for the glass. 10% of its atoms are H, which its band edges and permittivity leave out. Interface 1 has ten Ga–N and three Al–N bonds to the film. Interface 2 has seven N–Si bonds to the film, with three threefold N atoms left unbonded to it. Both faces' bonding was chosen by counting electrons, to fill every bond and to offset the crystal's polarisation. In r²SCAN the highest filled level, which lies mostly on N in the film, is 0.5 eV over the channel's valence edge. The cell has one twofold N atom, five fourfold N atoms and one fivefold Si atom. The cell has the bonds of a model of Si₃N₄ on the polar faces of GaN. That is one of 48 networks that were annealed by switching bonds under a model of springs, with 21 H atoms on chosen sorts of site. The learned potential PET-MAD relaxed the lowest, and r²SCAN chose among eight for a low energy, a clean gap, a small field in the channel and a usual density. The cell was aged until 47 anneals and pushes with PET-MAD proposed nothing that r²SCAN put 0.01 eV lower. r²SCAN then relaxed its atoms and its period. A real interface has many local structures, and this is only one.", "method": "Plane-wave PAW DFT in our DFT code, with waves that fade out about a cutoff of 510 eV and end at 561, the one k-point (¼, ¼, ¼) and 0.01 eV of Gaussian smearing. A model of springs sketched routes for this step, with its possible partners and the sides from which they meet. A learned potential followed those, and proposed 3 routes. The meta-GGA r²SCAN took a single point at each one's top, and relaxed the ends of the lowest 2, with all atoms free in a fixed lattice. It ran a climbing-image nudged elastic band of five inner images on 2 of them, and the one with about the lowest top is given, with a preference for the named bonds and for low ends. The screened hybrid HSE06 then relaxed that route's ends and band again. The values in the double range-separated hybrid HISS are single points on HSE06's structures. The values in the GGA RPBE are single points on r²SCAN's structures. The periodic images of each stage's fitted dipole are removed by this study's own model of layered dielectrics. Every functional's start, top and end were solved with a search for lower electronic states. This is one step at one site of one model, and another mechanism can be lower. The energies have no vibrations, tunnelling or temperature.", "known_errors": "Against 10 measured activation energies of H₂'s reaction with dangling bonds and of the H's loss, with zero-point terms, HSE06 was 0.35 eV off on average (16% of their size). That missed our marks, but beat predicting no change between like cases. The others' mean misses were: HISS 0.36 eV (17%), r²SCAN 0.39 eV (18%). At the Si and Ge of a channel, its barriers counted from H₂ in the gas were on average 0.33 eV too low (21%), and its energies to free an H atom 0.48 eV too high (18%). Some of the measured barriers count from H₂ dissolved in the oxide, which could move that first error by 0.1 eV (6%) either way. Those are all in Si, SiGe, SiC or SiO₂, and no other material's, passivant's or step's energy was checked. In 162 cases drawn at random, a wider search from another seed found a top over 0.1 eV lower in r²SCAN for 11, by up to 1.05 eV (65% of its barrier). In 124 cases, VASP's r²SCAN barrier on the same structures differed by 0.01 eV on average (0.9%).", "conventions": "The reaction energy is the end's less the start's. Each is this route's own local minimum, with the reactants or the products side by side, and their lowest form can lie well under it. Atoms keep their numbers in the clean stack, but for added ones and the site's own H, which follow those, and z runs across the layers. Each near atom is given in one periodic image, so a bond may cross the cell's edge. An IAO charge is an atom's charge in our DFT code's intrinsic atomic orbitals.", "bonds_in_HSE06": {"broken": ["N157–H293"], "formed": ["N266–H293"]}, "barrier_eV": {"HSE06": 1.33, "HISS": 1.5, "r²SCAN": 1.28, "RPBE": 1.14}, "reverse_barrier_eV": {"HSE06": 0.35, "HISS": 0.49, "r²SCAN": 0.3, "RPBE": 0.18}, "reaction_energy_eV": {"HSE06": 0.98, "HISS": 1.01, "r²SCAN": 0.99, "RPBE": 0.96}, "agreement_of_the_functionals": {"spread_of_the_barrier": "0.36 eV, or 27% of HSE06's barrier", "all_give_the_reaction_energy_one_sign": true}, "paths": {"HSE06": {"distance_along_it_angstrom": [0.0, 0.26, 0.6, 0.93, 1.24, 1.57, 1.9], "uncorrected_energy_eV": [0.0, 0.02, 0.21, 0.75, 1.33, 1.06, 0.98], "lengths_angstrom": {"N157–H293": [1.03, 1.03, 1.04, 1.15, 1.49, 1.89, 2.11], "N266–H293": [2.51, 2.4, 2.1, 1.71, 1.32, 1.08, 1.05]}}, "r²SCAN": {"distance_along_it_angstrom": [0.0, 0.32, 0.64, 0.94, 1.24, 1.57, 1.87], "uncorrected_energy_eV": [0.0, 0.04, 0.25, 0.79, 1.28, 1.05, 0.99], "lengths_angstrom": {"N157–H293": [1.03, 1.03, 1.05, 1.17, 1.5, 1.9, 2.1], "N266–H293": [2.5, 2.35, 2.05, 1.68, 1.32, 1.08, 1.06]}}}, "hydrogen's_vibrations_in_r²SCAN": {"moving_atoms_with_all_others_held": ["H293"], "harmonic_modes_per_cm": {"start": [934, 1121, 3240], "top": ["1341i", 1337, 1444], "end": [1097, 1240, 2766]}, "zero_point_energy_to_add_eV": {"barrier": {"H": -0.156, "D": -0.11}, "reverse_barrier": {"H": -0.144, "D": -0.102}, "reaction_energy": {"H": -0.012, "D": -0.008}}}, "rates": {"about": "Estimates as (kT/h) exp(−barrier/kT), with any zero-point term above, and with no entropy or tunnelling. They are for atoms that already lie as at that end, so the supply of a reactant isn't in them. A barrier under 0.15 eV has none, nor has a path with no top between its ends, or an end that is held or that lies over a dip. The isotope ratio is from the harmonic partition functions of the modes above. An error of 0.1 eV is a factor of 18 at 125 °C, and of 6 at 400 °C.", "forward at 125 °C": {"log10_per_second": {"HSE06": -1.9, "HISS": -4.1, "r²SCAN": -1.3, "RPBE": 0.5}, "spread_in_decades": 4.6, "rate_over_that_with_D_for_every_moving_H": 4.0}, "forward at 400 °C": {"log10_per_second": {"HSE06": 4.4, "HISS": 3.1, "r²SCAN": 4.7, "RPBE": 5.8}, "spread_in_decades": 2.7, "rate_over_that_with_D_for_every_moving_H": 2.4}, "reverse at 125 °C": {"log10_per_second": {"HSE06": 10.3, "HISS": 8.5, "r²SCAN": 10.9}, "spread_in_decades": 2.4, "rate_over_that_with_D_for_every_moving_H": 3.5}, "reverse at 400 °C": {"log10_per_second": {"HSE06": 11.6, "HISS": 10.6, "r²SCAN": 12.0}, "spread_in_decades": 1.4, "rate_over_that_with_D_for_every_moving_H": 2.2}}, "electrons_in_HSE06": {"gap of Al₀.₂₅Ga₀.₇₅N, eV": 3.72, "start": {"iao_charges": {"H293": 0.31, "N157": -0.85, "N266": -1.13}}, "top": {"iao_charges": {"H293": 0.3, "N157": -0.93, "N266": -1.0}}, "end": {"iao_charges": {"H293": 0.32, "N157": -1.01, "N266": -0.95}}}, "ends_in_HSE06": {"start": [{"atom": "H293", "bonds_angstrom": {"N157": 1.025}}, {"atom": "N157", "bonds_angstrom": {"H293": 1.025, "Si214": 1.889, "Si201": 1.925, "Ga140": 2.109}, "bond_angles_degrees": [97.6, 98.8, 104.3, 105.1, 114.4, 131.1]}, {"atom": "N266", "bonds_angstrom": {"Si231": 1.702, "Si208": 1.722, "Al145": 1.85}, "bond_angles_degrees": [117.4, 120.4, 122.2]}], "end": [{"atom": "H293", "bonds_angstrom": {"N266": 1.052}}, {"atom": "N157", "bonds_angstrom": {"Si201": 1.78, "Si214": 1.807, "Ga140": 2.002}, "bond_angles_degrees": [104.3, 117.3, 131.4]}, {"atom": "N266", "bonds_angstrom": {"H293": 1.052, "Si231": 1.797, "Si208": 1.821, "Al145": 1.959}, "bond_angles_degrees": [95.5, 95.9, 99.3, 116.6, 118.6, 120.5]}]}, "near_atoms_in_HSE06_angstrom": {"start": {"H293": [-0.69, 0.25, 0.32], "N266": [1.71, -0.2, -0.25], "N157": [-1.66, -0.01, 0.1], "Si231": [1.61, -1.42, 0.94], "Si208": [1.92, 1.42, 0.3], "N278": [0.03, -1.76, 1.52], "Si201": [-1.62, -1.79, 0.83], "Ga140": [-1.56, 0.08, -2.0], "Al145": [1.56, -0.57, -2.05], "N243": [0.85, 2.62, -0.13], "N127": [-0.19, -1.17, -2.57], "Si214": [-2.68, 1.5, 0.59], "N169": [1.98, 1.17, 1.97], "N130": [1.97, 1.17, -2.68], "N155": [1.79, -3.14, 0.18], "N236": [-2.53, 1.69, 2.32], "N280": [2.87, -1.31, 2.14], "N151": [3.57, 2.05, -0.18], "H160": [-3.52, -2.03, -0.34], "N261": [-4.28, 1.13, 0.03], "N281": [-3.86, -0.4, 2.08], "H152": [4.23, 1.39, 0.25]}, "top, those over 0.1 Å from the start": {"H293": [0.0, 0.0, 0.0], "N266": [1.3, -0.15, -0.18], "N157": [-1.48, -0.03, 0.09], "N278": [0.05, -1.81, 1.63], "Si201": [-1.55, -1.72, 0.84], "Si214": [-2.53, 1.44, 0.58], "N280": [2.92, -1.27, 2.05], "H160": [-3.63, -2.07, -0.35], "N261": [-4.18, 1.11, 0.02]}, "end, those over 0.1 Å from the start": {"H293": [0.44, -0.04, -0.09], "N266": [1.47, -0.17, -0.21], "Si231": [1.63, -1.49, 1.01], "Si201": [-1.55, -1.67, 0.82], "Si214": [-2.59, 1.42, 0.57], "H160": [-3.71, -2.12, -0.35]}}, "other_routes_in_r²SCAN": ["Its top lies 0.28 eV under the given one's, and in it H160–Si201 also forms."], "run_times": ["r²SCAN relaxation in our DFT code (292 atoms): 58 s on 16 vCPUs (AMD EPYC).", "r²SCAN single point with a search for lower states in our DFT code, 4 runs (292 atoms): 137 to 262 s each on 16 vCPUs (AMD EPYC, AMD EPYC 9755).", "sketches of the reaction's routes from a model of springs: 5 s on 2 vCPUs (Intel Xeon).", "searches for saddles and their ends with a learned potential, and not DFT (292 atoms): 28 s on one shared H100.", "r²SCAN single point in our DFT code, 3 runs (292 atoms): 56 to 71 s each on 16 vCPUs (AMD EPYC).", "r²SCAN relaxation of a reaction's end in our DFT code, 4 runs (292 atoms): 127 to 198 s each on 16 vCPUs (AMD EPYC 9755, Intel Xeon, Intel Xeon 6975P-C).", "r²SCAN elastic band in our DFT code, 2 runs (292 atoms): 890 to 1,302 s each on 16 vCPUs (AMD EPYC 9755, Intel Xeon 6975P-C).", "HSE06 relaxation in our DFT code (292 atoms): 342 s on 16 vCPUs (AMD EPYC).", "HSE06 single point with a search for lower states in our DFT code (292 atoms): 37 s on one H200.", "HSE06 relaxation of a reaction's end in our DFT code, 2 runs (292 atoms): 207 to 576 s each on 16 vCPUs (AMD EPYC, Intel Xeon).", "HSE06 elastic band in our DFT code (292 atoms): 1,425 s on 32 vCPUs (AMD EPYC).", "HSE06 single point with a search for lower states in our DFT code, 3 runs (292 atoms): 576 to 726 s each on 32 vCPUs (AMD EPYC).", "HISS single point with a search for lower states in our DFT code, 3 runs (292 atoms): 623 to 1,739 s each on 32 vCPUs (AMD EPYC, Intel Xeon).", "HISS single point with a search for lower states in our DFT code (292 atoms): 59 s on one H200.", "RPBE single point with a search for lower states in our DFT code, 4 runs (292 atoms): 109 to 172 s each on 16 vCPUs (AMD EPYC, AMD EPYC 9755, Intel Xeon 6975P-C).", "r²SCAN displacements of hydrogen in our DFT code, 3 runs (292 atoms): 168 to 290 s each on 16 vCPUs (AMD EPYC, AMD EPYC 9755)."]}